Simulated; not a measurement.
{"material": "amorphous Nb₂O₅", "defect": "interstitial H", "method": "These results are calculated by density functional theory, in the hybrid HSE06 unless a key names another functional. The film is modelled by 6 periodic cells, with no surface, which were chosen from 8 for a low energy and a wide gap. First the learned potential PET-MAD-S 1.6 quenched them from the melt at about 60 K/ps, with springs to keep hot anions from pairing. r²SCAN then aged each by keeping whichever of over 100 local disturbances lowered it, and r²SCAN+rVV10 relaxed it to zero stress. Plain r²SCAN then relaxed its atoms once more. Each site is a random hollow of a cell. The film only relaxes about the defect, and isn't melted or annealed with it, so an impurity that was there during growth may be bonded otherwise. The search can move the defect by a bond or more, and to another place at each charge. Our plane-wave PAW DFT code relaxed each charge at fixed volume and spin, first in r²SCAN (500 eV) from distorted starts and from the neighbouring charges' structures, and then in HSE06 (450 eV) from the best of those, at Γ. Spin–orbit coupling and zero-point motion are left out. Charged cells have Kumagai and Oba's correction, and vertical levels that of Gake et al., both in our own code, with the film's dielectric constants from perturbation theory in r²SCAN, at Γ in one to three of its cells.", "known_error": "In our tests, mostly on vacancies, H and main-group guests in oxides and nitrides, a site's thermodynamic level in HSE06 moved by 0.05 eV in VASP at the same structures (root mean square), by 0.2 in a cell four times as large, and by 0.2 with 60% more starts, which moved a mean of six sites by 0.1. Most hardly moved, and a few by 1 eV or more. Those starts moved HSE06's vertical levels by 0.4 eV, and formation energies in both HSE06 and r²SCAN by 0.2, apart from two sites in Si₃N₄. Where we compared them, HSE06's gaps of such cells lay from about 1.5 eV under measured ones (SiO₂ and AlN) to about 1 over (Nb₂O₅), so whether a level near an edge is in a real film's gap isn't settled.", "check_against_measurements": "In HSE06, eleven vertical levels in amorphous oxides were 0.9 eV from measured absorption, photoemission and detrapping energies (root mean square), which misses our bar of 0.6, though an absorption also has the attraction that these leave out. The error in a change was 1.2 eV, against 2.1 for predicting none. HSE06's thermodynamic levels in two silicate glasses failed against redox potentials in melts: under 80% of pairs were in order, and changes were worse than predicting none. A melt compensates each charge and these cells don't, and the errors follow the defect's charge, by about 1 eV for each unit.", "warnings": ["Some of these results are doubtful; see the notes after them."], "definitions": "A level is the Fermi level at which two relaxed charges are equal in energy, whatever barrier lies between them. A vertical level keeps the atoms of its first charge, and has no attraction between electron and hole. Each method's edges are its own highest filled and lowest empty levels of the same cell with nothing added. They can be tail states, and they and the film's own traps can lie on the miscoordinated atoms that a fast quench leaves. U is the level at which a charge gains an electron less that at which it loses one. It is given only at sites where every carrier is on or beside the defect, so its mean needn't be the difference of the mean levels. A carrier counts as spread if under about half of it lies in a sphere of 15 atoms' volume. So small a cell can't hold a shallow, hydrogen-like state. A state with no unpaired electron is spin-restricted. Each method has its own state of each charge, which is the lowest that it found, except that one with a spread carrier has to be 0.7 eV lower to count, and one with a carrier trapped elsewhere 0.5 eV. Charges that weren't tried can be lower, as the film itself can trap further carriers. A bond is any contact within 0.45 Å of the covalent radii's sum that no third atom bridges at over 80°. Formation energies have the Fermi level at the method's own valence edge, and exchange atoms with H₂ molecules. They leave out what the glass itself gained, where undoing the defect shows a gain. An atom's spin or share is that in its Voronoi cell.", "charges_tried": ["+1", "0", "−1"], "site": "2 of 6", "place_angstrom": [0.01, 3.21, 3.1], "the_host_cells_atoms_by_number_of_bonds_in_r2scan": {"Nb": {"4": 1, "5": 5, "6": 20, "7": 4}, "O": {"2": 50, "3": 23, "4": 2}}, "structure_before_relaxing_made_from_the_r2scan_host": {"lattice_angstrom": [[11.391, -0.51, 0.042], [-0.488, 11.584, 0.526], [0.043, 0.534, 10.915]], "positions_angstrom": {"Nb1": [5.26, 10.96, 2.83], "Nb2": [8.76, 9.0, 11.28], "Nb3": [1.95, 8.01, 8.81], "Nb4": [6.69, 5.4, 1.23], "Nb5": [4.83, 7.76, 6.17], "Nb6": [0.37, 0.76, 4.22], "Nb7": [-0.12, 10.13, 8.88], "Nb8": [10.24, 8.6, 3.94], "Nb9": [6.65, 6.08, 8.39], "Nb10": [3.52, 9.68, 0.13], "Nb11": [10.43, 5.07, 1.25], "Nb12": [1.67, 3.04, 1.54], "Nb13": [6.79, 10.19, 5.58], "Nb14": [8.67, 8.37, 7.57], "Nb15": [6.38, 10.34, 8.86], "Nb16": [2.92, 10.44, 4.98], "Nb17": [6.58, 2.56, 7.84], "Nb18": [9.64, 4.57, 8.52], "Nb19": [7.45, 6.84, 4.54], "Nb20": [3.63, 2.32, 9.85], "Nb21": [2.87, 5.06, 4.37], "Nb22": [8.82, 2.01, 4.93], "Nb23": [0.56, 8.46, 0.79], "Nb24": [5.5, 2.83, 3.35], "Nb25": [8.36, 11.47, 2.32], "Nb26": [11.1, 1.34, 9.71], "Nb27": [10.67, 5.27, 5.07], "Nb28": [3.59, 5.12, 7.64], "Nb29": [3.33, 1.75, 6.16], "Nb30": [3.07, 6.44, 1.17], "O31": [2.12, 3.67, 3.23], "O32": [10.57, 5.36, 3.07], "O33": [6.5, 6.59, 6.31], "O34": [5.41, 2.52, 9.53], "O35": [3.23, 4.17, 9.18], "O36": [8.13, 2.49, 6.68], "O37": [4.93, 9.71, 1.4], "O38": [3.04, 1.72, 8.12], "O39": [1.25, 2.47, 10.36], "O40": [4.11, 1.92, 4.41], "O41": [6.8, 0.62, 8.24], "O42": [-0.38, 12.03, 8.93], "O43": [7.72, 4.2, 8.6], "O44": [3.11, 11.46, 6.59], "O45": [9.39, 8.85, 9.34], "O46": [6.4, 5.88, 10.19], "O47": [10.06, 7.05, 0.84], "O48": [3.05, 3.86, 6.32], "O49": [1.02, 10.76, 4.89], "O50": [2.6, 4.69, 0.88], "O51": [3.16, 7.76, 10.23], "O52": [10.87, 7.31, 5.12], "O53": [7.07, 10.4, 3.59], "O54": [5.46, 1.19, 2.3], "O55": [9.95, 3.49, 4.77], "O56": [3.2, 8.7, 5.53], "O57": [7.1, 2.83, 4.18], "O58": [0.13, 9.07, 2.55], "O59": [0.27, 8.11, 9.55], "O60": [9.91, 10.48, 4.14], "O61": [1.52, 9.55, 7.83], "O62": [5.31, 2.24, 6.65], "O63": [1.63, 9.46, -0.65], "O64": [8.53, 4.79, 1.21], "O65": [10.33, 0.9, 5.34], "O66": [8.23, 8.64, 5.63], "O67": [2.51, 8.48, 1.42], "O68": [8.92, 9.64, 1.8], "O69": [7.43, 10.2, 10.33], "O70": [8.78, 7.67, 3.35], "O71": [0.76, 1.55, 2.6], "O72": [7.28, 0.09, 0.97], "O73": [0.87, 6.56, 0.96], "O74": [1.09, 5.4, 5.1], "O75": [6.99, 8.11, 8.61], "O76": [4.61, 4.4, 3.96], "O77": [5.0, 10.75, 4.81], "O78": [10.25, 2.72, 8.81], "O79": [8.63, 6.44, 7.97], "O80": [8.7, 5.75, 5.27], "O81": [7.81, 10.2, 7.48], "O82": [2.1, 6.42, 7.87], "O83": [5.89, 3.76, 1.67], "O84": [7.66, 0.34, 5.22], "O85": [1.57, 1.62, 5.44], "O86": [11.38, 3.4, 1.16], "O87": [4.6, 9.93, 9.5], "O88": [5.85, 8.23, 4.63], "O89": [6.75, 5.88, 3.15], "O90": [10.29, 5.29, 10.01], "O91": [3.28, 10.69, 3.16], "O92": [3.26, 12.01, 11.03], "O93": [10.66, 4.99, 7.04], "O94": [3.22, 2.21, 0.83], "O95": [5.49, 4.56, 7.73], "O96": [4.72, 6.9, 8.0], "O97": [9.01, 1.27, 3.03], "O98": [2.77, 6.39, 3.11], "O99": [7.49, 7.8, 11.74], "O100": [4.89, 6.36, 1.27], "O101": [3.78, 6.2, 5.74], "O102": [10.0, 0.47, 0.26], "O103": [10.79, 9.83, 10.94], "O104": [10.41, 9.2, 7.25], "O105": [5.49, 9.49, 6.96], "H106": [0.01, 3.21, 3.1]}}, "gap_in_hse06_ev": 4.24, "gap_in_r2scan_ev": 3.14, "levels": [{"charges": "+1/0", "above_valence_edge_in_hse06_ev": 4.13, "below_conduction_edge_in_hse06_ev": 0.11, "above_valence_edge_in_r2scan_ev": 3.4, "notes_on_hse06": ["Here the spin changes on the atoms beside the H, and hardly on the H itself."]}, {"charges": "0/−1", "above_valence_edge_in_hse06_ev": 3.3, "below_conduction_edge_in_hse06_ev": 0.94, "above_valence_edge_in_r2scan_ev": 2.56, "notes_on_hse06": ["Here a carrier lies mainly on the film's atoms beyond the defect's first neighbours at charge −1, in a trap that the film has anyway or that the defect made."]}, {"charges": "+1/−1", "above_valence_edge_in_hse06_ev": 3.72, "below_conduction_edge_in_hse06_ev": 0.53, "above_valence_edge_in_r2scan_ev": 2.98, "notes_on_hse06": ["Here a carrier lies mainly on the film's atoms beyond the defect's first neighbours at charge −1, in a trap that the film has anyway or that the defect made."]}], "vertical_levels": [{"from_charge": "0", "to_charge": "+1", "above_valence_edge_in_hse06_ev": 2.93, "below_conduction_edge_in_hse06_ev": 1.32}], "states_in_hse06": [{"charge": "+1", "unpaired_electrons": 0, "carriers": "on or beside the defect", "lowest_of_the_charges_tried_at_fermi_levels": "below 3.72 eV", "formation_energy_in_hse06_ev": -3.8, "formation_energy_in_r2scan_ev": -3.0, "correction_included_in_hse06_ev": 0.06, "bonds_of_the_added_H": "O at 0.97 Å", "unpaired_electrons_tried_in_either_method": [0], "starts": {"HSE06": 1, "r²SCAN": 24}, "largest_force_ev_per_angstrom": 0.026, "relaxed_positions_of_atoms_that_moved_over_0.15_angstrom": {"Nb29": [3.26, 1.75, 6.35], "O40": [3.96, 1.87, 4.27], "O60": [10.04, 10.41, 4.24], "H106": [3.17, 2.22, 3.81]}}, {"charge": "0", "unpaired_electrons": 1, "carriers": "on or beside the defect", "formation_energy_in_hse06_ev": 0.33, "formation_energy_in_r2scan_ev": 0.39, "bonds_of_the_added_H": "O at 0.97 Å", "atoms_with_most_spin": [{"atom": "Nb12", "spin": 0.66, "from_the_added_atom_angstrom": 2.6, "bonds": "O at 1.90, O at 1.96, O at 2.02, O at 2.04, O at 2.11, O at 2.29 Å"}], "other_minima": [{"uncorrected_energy_over_this_in_hse06_ev": -0.28, "unpaired_electrons": 1, "carriers": "some trapped elsewhere in the film"}], "unpaired_electrons_tried_in_either_method": [1], "starts": {"HSE06": 2, "r²SCAN": 37}, "largest_force_ev_per_angstrom": 0.046, "relaxed_positions_of_atoms_that_moved_over_0.15_angstrom": {"Nb21": [2.94, 5.21, 4.37], "O60": [9.96, 10.37, 4.25], "H106": [1.8, 2.93, 3.99]}}, {"charge": "−1", "unpaired_electrons": 0, "carriers": "some trapped elsewhere in the film", "lowest_of_the_charges_tried_at_fermi_levels": "above 3.72 eV", "formation_energy_in_hse06_ev": 3.63, "formation_energy_in_r2scan_ev": 2.96, "correction_included_in_hse06_ev": 0.08, "bonds_of_the_added_H": "O at 0.97 Å", "trapped_pairs": [{"what": "a pair of electrons", "mainly_on": [{"atom": "Nb13", "share": 0.19, "from_the_added_atom_angstrom": 5.8, "bonds": "O at 1.90, O at 2.04, O at 2.06, O at 2.10, O at 2.12, O at 2.14, O at 2.14 Å"}, {"atom": "Nb14", "share": 0.19, "from_the_added_atom_angstrom": 8.3, "bonds": "O at 2.00, O at 2.00, O at 2.02, O at 2.06, O at 2.07, O at 2.10, O at 2.32 Å"}, {"atom": "Nb5", "share": 0.19, "from_the_added_atom_angstrom": 6.6, "bonds": "O at 1.96, O at 2.00, O at 2.02, O at 2.03, O at 2.08, O at 2.24, O at 2.28 Å"}]}], "other_minima": [{"uncorrected_energy_over_this_in_hse06_ev": 0.69, "unpaired_electrons": 2}], "unpaired_electrons_tried_in_either_method": [0, 2], "starts": {"HSE06": 2, "r²SCAN": 25}, "largest_force_ev_per_angstrom": 0.039, "relaxed_positions_of_atoms_that_moved_over_0.15_angstrom": {"Nb5": [5.26, 7.95, 6.69], "Nb6": [0.54, 0.67, 4.19], "Nb7": [-0.36, 10.0, 8.74], "Nb9": [6.65, 5.86, 8.51], "Nb12": [1.71, 3.15, 1.66], "Nb13": [6.86, 10.05, 5.63], "Nb14": [8.32, 8.23, 7.43], "Nb16": [3.13, 10.34, 5.21], "Nb21": [3.08, 5.28, 4.53], "Nb22": [8.86, 1.83, 4.8], "Nb25": [8.28, 11.47, 2.17], "Nb29": [3.29, 1.77, 6.34], "O33": [6.85, 6.7, 6.48], "O36": [8.0, 2.53, 6.53], "O39": [1.23, 2.35, 10.22], "O40": [3.94, 1.91, 4.27], "O42": [-0.56, 11.92, 8.86], "O43": [7.75, 4.05, 8.66], "O44": [3.21, 11.55, 6.68], "O45": [9.18, 8.7, 9.29], "O46": [6.43, 5.72, 10.28], "O49": [1.26, 10.76, 5.0], "O56": [3.47, 8.72, 5.98], "O60": [10.14, 10.4, 4.17], "O61": [1.36, 9.55, 7.82], "O65": [10.49, 0.94, 5.19], "O66": [8.42, 8.65, 5.46], "O68": [8.83, 9.68, 1.68], "O71": [0.95, 1.5, 2.62], "O75": [6.62, 8.08, 8.47], "O77": [5.12, 10.81, 4.89], "O79": [8.56, 6.35, 8.27], "O84": [7.94, 0.28, 5.21], "O88": [5.95, 8.28, 4.85], "O90": [10.32, 5.14, 10.1], "O91": [3.39, 10.44, 3.34], "O96": [4.77, 6.67, 8.17], "O98": [2.93, 6.43, 3.12], "O101": [4.03, 6.25, 5.82], "O103": [10.68, 9.72, 10.84], "O104": [10.2, 9.03, 7.22], "O105": [5.42, 9.87, 7.09], "H106": [3.16, 2.36, 3.88]}}], "notes_on_the_results": {"warnings": ["A later check found that this learned potential's quench tends to leave Nb₂O₅ too open. We haven't tested how that affects the defects."]}}